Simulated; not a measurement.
{"formula": "Mg4GaSn3", "space_group": "Pmm2", "property": "Mössbauer parameters", "of": {"nucleus": "119Sn"}, "method": {"name": "r²SCAN", "program": "dft", "known_error": "In our tests its isomer shifts missed 27 measured ones by 0.12 mm/s on average, and its splittings were typically a quarter off, and too large for tin(II)."}, "notes": ["The parameters are for atoms at rest. Velocities are for the γ ray of 23.87 keV. The splitting has the sign of eQVzz, for the excited level's tabulated quadrupole moment Q of −132 mb (Stone, IAEA, INDC(NDS)-0833, 2021). A site's number counts its element's sites in the structure's order.", "The isomer shift is against CaSnO₃ or SnO₂, from the density at the nucleus by a straight line that is fitted to the measured shifts of 27 sites. How well it ranks similar crystals hasn't been tested.", "Spin–orbit coupling is left out, which can move the gradients at and beside Sn. In our tests it moved some heavy elements' by next to nothing, and Bi's in Bi₂Se₃ by over half.", "Where the asymmetry is near 1, the signs and Vzz's axis say little.", "The remaining notes are on the crystal's structure and ground state.", "r²SCAN puts grey tin, the reference for Sn, about 0.1 eV per atom too far below white tin, the metal (against the real difference in Mehl et al., arXiv:2010.07168). So a metal's formation energy can be about 0.1 eV too high for each Sn atom, as our fit to measured intermetallics also finds, with a wide scatter. That changes its energy above the hull only where elemental Sn is a competing phase."], "structure": {"cell": {"a": 4.275, "b": 4.37, "c": 10.201}, "sites": [["Mg", "1a", 0, 0, 0], ["Mg", "1b", 0, 0.5, 0.4695], ["Mg", "1c", 0.5, 0, 0.735], ["Mg", "1d", 0.5, 0.5, 0.2397], ["Ga", "1a", 0, 0, 0.2682], ["Sn", "1b", 0, 0.5, 0.7578], ["Sn", "1c", 0.5, 0, 0.4489], ["Sn", "1d", 0.5, 0.5, 0.9582]], "relaxed_in": "r²SCAN", "starting_structure": "a guess, made by putting other elements into a known structure and scaling its cell"}, "values": {"sites": {"Sn1": {"isomer_shift_mm_per_s": 2.23, "quadrupole_splitting_mm_per_s": 0.79, "Vzz_1e21_V_per_m2": -9.47, "asymmetry": 0.13, "Vzz_axis": "along b"}, "Sn2": {"isomer_shift_mm_per_s": 2.05, "quadrupole_splitting_mm_per_s": -0.34, "Vzz_1e21_V_per_m2": 3.74, "asymmetry": 0.84, "Vzz_axis": "along a"}, "Sn3": {"isomer_shift_mm_per_s": 2.16, "quadrupole_splitting_mm_per_s": 0.75, "Vzz_1e21_V_per_m2": -8.84, "asymmetry": 0.39, "Vzz_axis": "along b"}}, "mean_isomer_shift_mm_per_s": 2.15}, "ground_state": {"method": "r²SCAN", "program": "dft", "energy_above_hull_meV_per_atom": 130, "magnetic_order": "none"}, "notes_on_the_results": {"notes": ["By Löwdin's projections, Sn1's valence shell holds 1.69 s and 3.46 p electrons, of which the p orbital along the axis of Vzz holds 1.36 electrons, and the two across it 1.05 each on average; Sn2's valence shell holds 1.59 s and 3.57 p electrons, of which the p orbital along the axis of Vzz holds 1.04 electrons, and the two across it 1.27 each on average; Sn3's valence shell holds 1.67 s and 3.52 p electrons, of which the p orbital along the axis of Vzz holds 1.38 electrons, and the two across it 1.07 each on average. These counts move charge from anions to cations, so they compare only between sites with like neighbours, and to about 0.03 electron. In our tests such counts followed large changes of a gradient, but not always those of about 10%. In a few test crystals an s electron was worth about +3.6 mm/s of shift, and a p electron −0.4."]}, "run_times": {"this_property": ["r²SCAN single point with electric field gradients, 2 runs (8 atoms): 14 s (968 k-points) and 31 s (2,160 k-points) on 16 vCPUs (AMD EPYC).", "r²SCAN single point (8 atoms, 486 k-points): 51 s on 4 vCPUs (AMD EPYC).", "Together these used 15 vCPU-minutes."]}}